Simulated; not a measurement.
{"formula": "CuHg(SeO3)2", "space_group": "P2_1/c", "property": "relaxed structure and ground state", "method": {"name": "vdW-DF2", "program": "VASP 6.6.1", "in_general": "The crystal is relaxed with density functional theory in VASP, a plane-wave PAW code, using vdW-DF2, a nonlocal van der Waals functional, with spin. DFT starts from a learned potential's guess (PET-MAD or PET-OMat) where that lies near the starting structure, and from the starting structure too where the guess goes far. A few collinear magnetic orders are tried wherever a moment survives, and the relaxation keeps the starting symmetry unless such an order lowers it. All this is at 0 K, for perfectly ordered crystals, without zero-point energy, spin–orbit coupling or a Hubbard U. VASP gives the energies, forces and stresses, and our own optimiser moves the atoms and the cell, with the stress corrected for the finite cutoff."}, "values": {"volume_Å3_per_atom": 16.32, "density_g_per_cm3": 5.27, "formation_energy_eV_per_atom": -0.727, "band_gap_eV": 0.88, "least_direct_gap_eV": 0.88, "magnetic_order": "antiferromagnetic", "net_spin_moment_μB_per_formula_unit": 0.0, "largest_atomic_spin_moment_μB": 0.58}, "structure": {"cell": {"a": 7.888, "b": 10.819, "c": 7.672, "beta": 94.25}, "sites": [["Cu", "4e", 0.1872, 0.0848, 0.487], ["Hg", "4e", 0.2395, 0.0538, 0.0143], ["Se", "4e", 0.0636, 0.7204, 0.7392], ["Se", "4e", 0.4514, 0.6106, 0.187], ["O", "4e", 0.0328, 0.6191, 0.9129], ["O", "4e", 0.049, 0.6179, 0.557], ["O", "4e", 0.1396, 0.2104, 0.293], ["O", "4e", 0.2898, 0.0037, 0.7071], ["O", "4e", 0.3681, 0.0162, 0.3442], ["O", "4e", 0.4961, 0.6442, 0.4093]], "relaxed_in": "vdW-DF2", "starting_structure": "a measured one from the Crystallography Open Database", "before_relaxation": {"space_group": "P2_1/c", "cell": {"a": 7.583, "b": 10.367, "c": 7.413, "beta": 95.01}, "sites": [["Cu", "4e", 0.1831, 0.082, 0.4806], ["Hg", "4e", 0.2398, 0.055, 0.0091], ["Se", "4e", 0.0682, 0.7185, 0.7444], ["Se", "4e", 0.4515, 0.6086, 0.1905], ["O", "4e", 0.0391, 0.6163, 0.9184], ["O", "4e", 0.0493, 0.6152, 0.5646], ["O", "4e", 0.1355, 0.2121, 0.2869], ["O", "4e", 0.293, 0.0078, 0.7077], ["O", "4e", 0.3685, 0.0153, 0.3411], ["O", "4e", 0.4971, 0.6423, 0.4134]]}}, "measured": ["Measured at an unlisted temperature: a = 7.583 Å, b = 10.367 Å, c = 7.413 Å and β = 95.01° (Cao et al., Dalton Transactions, 2015; COD 7035128). The relaxed volume is 12.5% larger. In the measured cell, the relaxed fractional coordinates put every atom within 0.07 Å of its measured place."], "notes_on_the_results": {"notes": ["Relaxed CuHg(SeO₃)₂: space group P2_1/c, 40 atoms in the primitive cell, 16.32 Å³ per atom, 5.27 g/cm³", "Neighbours: Cu has 5 O (4 at 1.98 to 2.03 and 1 at 2.56 Å). Hg has 5 O at 2.34 to 2.69 Å [1 more O at 2.88 Å]. Se1 and Se2 have 3 O at 1.75 to 1.79 Å [SeO₃ trigonal pyramid]. O1 has 1 Se at 1.76 Å and 2 Cu at 1.98 and 2.56 Å. O2 has 1 Se at 1.78 Å and 2 Hg at 2.40 and 2.43 Å. O3 has 1 Se at 1.77 Å and 1 Cu at 2.03 Å (Se–O–Cu 120°). O4 and O5 have 1 Se at 1.78 to 1.79 Å, 1 Cu at 2.01 to 2.02 Å (Se–O–Cu 118°) and 1 Hg at 2.48 to 2.69 Å. O6 has 1 Se at 1.75 Å and 1 Hg at 2.34 Å (Se–O–Hg 106°). The shortest Cu–Cu distance is 3.49 Å, Cu–Hg 3.70 Å and Hg–Hg 3.94 Å.", "Formation energy: −0.727 eV per atom, from fcc Cu (space group Fm-3m), fcc Hg (space group Fm-3m, not its usual form), trigonal Se (space group P3_121) and O₂ molecules.", "Magnetism: antiferromagnetic, with no net moment. Spins are opposed in all of the Cu–Cu pairs at 3.49 Å. The spins form alternating (100) layers, 2.9 to 4.9 Å apart. The moments within atomic spheres, whose radii are about 0.4 of each atom's shortest bond and so grow with it, are Cu ±0.58, O1 ±0.08, O3 ±0.08, O4 ±0.05, O5 ±0.08 μB.", "No state is clearly lower than this one, of those found from 13 collinear starts. On the structure relaxed from parallel spins, rougher runs with fewer k-points give the states these energies in meV per Cu, by the share of Cu–Cu pairs that are opposed: none at 3.50 Å and 1/3 at 5.25 Å, −4.0; this order (all at 3.50 Å and 1/3 at 5.25 Å), −1.6; all at 3.50 Å and all at 5.25 Å, −0.4; parallel, 0. With each relaxed and with the full k-points, this state lies 1.6 meV per Cu below parallel spins. The list leaves out further states, from +0.3 up.", "Band gap (vdW-DF2): 0.88 eV, direct, at the zone-boundary point k = (0.5, 0.5, 0). Here k is in the reciprocal axes of the conventional cell."]}, "run_times": {"this_calculation": ["The learned potential PET-MAD, first guess at the structure, which DFT may not use (40 atoms): 31 s on 4 vCPUs (AMD EPYC).", "VASP, vdW-DF2 single point, 18 runs: from 2.6 min (40 atoms, 16 k-points, light settings) to 31 min (80 atoms, 8 k-points, spin-polarised, light settings) on 32 vCPUs, summing to 4.3 h.", "The learned potential PET-OMat, finite-difference Hessian to precondition DFT's relaxation, 6 runs: from 12 s (40 atoms) to 31 s (80 atoms) on 4 vCPUs, summing to 2.1 min.", "VASP, vdW-DF2 relaxation, 6 runs (spin-polarised): from 26 min (40 atoms, 36 k-points, 3 steps) to 2.0 h (80 atoms, 16 k-points, 3 steps) on 32 vCPUs (AMD EPYC), summing to 5.2 h.", "VASP, vdW-DF2 single point with band energies (40 atoms, 32 k-points, bands at 127 k-points, spin-polarised): 57 min on 32 vCPUs (AMD EPYC).", "Together these used 332 vCPU-hours."]}}